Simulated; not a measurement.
{"formula": "LaHfO2N", "space_group": "I2_12_12_1", "property": "second-order optical susceptibility", "method": {"name": "r²SCAN perturbation theory to third order, for the electrons at low frequency with the ions held", "program": "The DFT code, with our own scripts for the figures over directions", "known_error": "In our tests on 17 crystals with gaps over 1.5 eV in r²SCAN, a main entry was typically 15% from the one measured with infrared light and at worst 3 times it, in NaNO₂, and small entries were far rougher."}, "notes": ["The response has local fields but no excitons, and keeps r²SCAN's own gap, which is about 2.9 eV on its k-mesh, though a mesh can miss the band edges.", "d is half of χ⁽²⁾, in Voigt's notation with x, y and z along a, b and c. Symmetry, and Kleinman's at low frequency, gives the entries that aren't listed, and all change sign in the inverted crystal.", "A powder's d is Kurtz and Perry's root mean square over orientations, which ignores phase matching. The largest d is a size, without its sign.", "Miller's ratio is the powder's d over the cube of the mean linear susceptibility.", "The values leave out spin–orbit coupling.", "The remaining notes are on the crystal's structure and ground state.", "The gap in r²SCAN is typically 20 to 30% too narrow, by our tests."], "values": {"powder_d_pm_per_V": 6.11, "largest_d_with_pump_and_harmonic_polarised_alike_pm_per_V": 8.35, "light_polarised_for_that_d": "at θ = 55° from z and φ = 45° from x", "d_pm_per_V": {"d14": -7.23}, "refractive_indices_for_light_polarised": {"along a": 2.487, "along b": 2.398, "along c": 2.345}, "miller_ratio_pm_per_V": 0.055}, "structure": {"cell": {"a": 5.856, "b": 5.864, "c": 8.102}, "sites": [["La", "4a", 0.2302, 0, 0.25], ["Hf", "4b", 0.25, 0.5156, 0], ["O", "4a", 0.6464, 0, 0.25], ["O", "4c", 0, 0.25, 0.055], ["N", "4c", 0, 0.25, 0.4389]], "relaxed_in": "r²SCAN", "starting_structure": "a guess, made by putting other elements into another crystal's structure, and relaxing or resizing it with learned potentials"}, "ground_state": {"method": "r²SCAN", "program": "dft", "energy_above_hull_meV_per_atom": 4, "magnetic_order": "none"}, "run_times": {"this_property": ["r²SCAN DFPT Raman tensors and χ⁽²⁾ with their ground state (10 atoms, 3×3×3 k-mesh, 5×5×5 k-mesh for the density and further k-points of its own for the field's response): 87 s on 16 vCPUs (Intel Xeon)."]}}